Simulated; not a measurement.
{"formula": "VRu2Rh", "space_group": "P4/mmm", "property": "Mössbauer parameters", "of": {"nucleus": "99Ru"}, "method": {"name": "r²SCAN", "program": "dft", "known_error": "In our tests its isomer shifts missed 11 measured ones by 0.06 mm/s on average, of a range of 1.9."}, "notes": ["The parameters are for atoms at rest. Velocities are for the γ ray of 89.4 keV. The coupling is eQVzz, for the excited level's tabulated quadrupole moment Q of +231 mb (Stone, IAEA, INDC(NDS)-0833, 2021).", "The isomer shift is against Ru metal, from the density at the nucleus by a straight line that is fitted to the measured shifts of 11 sites. Four of those are complex ions, which we calculated in salts of our own choice. We haven't compared this nucleus's calculated couplings with measured ones."], "values": {"sites": {"Ru": {"isomer_shift_mm_per_s": 0.06, "quadrupole_coupling_mm_per_s": -0.08, "Vzz_1e21_V_per_m2": -1.08, "asymmetry": 0.77, "Vzz_axis": "along c"}}}, "structure": {"cell": {"a": 3.762, "c": 3.795}, "sites": [["V", "1a", 0, 0, 0], ["Ru", "2e", 0, 0.5, 0.5], ["Rh", "1c", 0.5, 0.5, 0]], "relaxed_in": "r²SCAN", "starting_structure": "a calculated one from the Alexandria database"}, "ground_state": {"method": "r²SCAN", "program": "dft", "energy_above_hull_meV_per_atom": 63, "magnetic_order": "none"}, "notes_on_the_results": {"notes": ["By Löwdin's projections, Ru's d orbitals hold 7.27 electrons, and dxy + dx²−y² − (dxz + dyz)/2 − dz² is −0.08, with z along the axis of Vzz. These counts move charge from anions to cations, so they compare only between sites with like neighbours, and to about 0.03 electron. A positive imbalance makes Vzz more positive, but uneven p orbitals, which aren't counted, often outweigh it."]}, "run_times": {"this_property": ["r²SCAN single point with electric field gradients (4 atoms, 18,000 k-points): 19 s on 16 vCPUs (AMD EPYC).", "r²SCAN single point with electric field gradients (4 atoms, 7,168 k-points): 32 s on 4 vCPUs (AMD EPYC).", "r²SCAN single point (4 atoms, 3,920 k-points): 22 s on 4 vCPUs (AMD EPYC).", "Together these used 8.7 vCPU-minutes."]}}